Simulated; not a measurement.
{"formula": "C18H12B2O4", "space_group": "P2_12_12", "property": "electric field gradients and quadrupole couplings", "method": {"name": "r²SCAN+rVV10", "program": "dft", "known_error": "In our tests on 74 crystals, 83 quadrupole couplings of various elements lay typically 10% from the measured ones, and within 25% four times in five, though small ones can be far off."}, "notes": ["The gradients are for atoms at rest. Vzz is the tensor's principal value of largest size. A coupling is the size of eQVzz/h, for the isotope's tabulated quadrupole moment Q (Stone, IAEA, INDC(NDS)-0833, 2021). A site's number counts its element's sites in the structure's order.", "Our tests had no ²H. Where water or a CH₃, NH₃ or NH₄ group turns, a measured coupling is an average, and can be far smaller.", "The remaining notes are on the crystal's structure and ground state.", "In a crystal of molecules, the gap in r²SCAN+rVV10 was typically 35 to 45% narrower than by G₀W₀ in our tests."], "caution": "Some of these results are doubtful; see the notes after them.", "values": {"sites": {"C1": {"Vzz_1e21_V_per_m2": 3.41, "asymmetry": 0.08}, "C2": {"Vzz_1e21_V_per_m2": 3.11, "asymmetry": 0.14}, "C3": {"Vzz_1e21_V_per_m2": 2.55, "asymmetry": 0.12}, "C4": {"Vzz_1e21_V_per_m2": 2.46, "asymmetry": 0.12}, "C5": {"Vzz_1e21_V_per_m2": 2.12, "asymmetry": 0.25}, "C6": {"Vzz_1e21_V_per_m2": -3.35, "asymmetry": 0.63}, "C7": {"Vzz_1e21_V_per_m2": 3.57, "asymmetry": 0.08}, "C8": {"Vzz_1e21_V_per_m2": 3.21, "asymmetry": 0.34}, "C9": {"Vzz_1e21_V_per_m2": -3.35, "asymmetry": 0.61}, "C10": {"Vzz_1e21_V_per_m2": 2.36, "asymmetry": 0.23}, "H1": {"Vzz_1e21_V_per_m2": 2.91, "asymmetry": 0.06, "isotope": "2H", "quadrupole_coupling_size_MHz": 0.201, "highest_NQR_line_MHz": 0.154}, "H2": {"Vzz_1e21_V_per_m2": 2.97, "asymmetry": 0.05, "isotope": "2H", "quadrupole_coupling_size_MHz": 0.205, "highest_NQR_line_MHz": 0.156}, "H3": {"Vzz_1e21_V_per_m2": 2.88, "asymmetry": 0.06, "isotope": "2H", "quadrupole_coupling_size_MHz": 0.199, "highest_NQR_line_MHz": 0.152}, "H4": {"Vzz_1e21_V_per_m2": 2.92, "asymmetry": 0.06, "isotope": "2H", "quadrupole_coupling_size_MHz": 0.202, "highest_NQR_line_MHz": 0.154}, "H5": {"Vzz_1e21_V_per_m2": 2.97, "asymmetry": 0.07, "isotope": "2H", "quadrupole_coupling_size_MHz": 0.205, "highest_NQR_line_MHz": 0.158}, "H6": {"Vzz_1e21_V_per_m2": 2.87, "asymmetry": 0.07, "isotope": "2H", "quadrupole_coupling_size_MHz": 0.198, "highest_NQR_line_MHz": 0.152}, "H7": {"Vzz_1e21_V_per_m2": 2.88, "asymmetry": 0.05, "isotope": "2H", "quadrupole_coupling_size_MHz": 0.199, "highest_NQR_line_MHz": 0.152}, "B": {"Vzz_1e21_V_per_m2": 2.67, "asymmetry": 0.85, "Vzz_axis": "at 89° to its shortest bond (to O)", "isotope": "11B", "quadrupole_coupling_size_MHz": 2.62, "highest_NQR_line_MHz": 1.46}, "O1": {"Vzz_1e21_V_per_m2": 12.8, "asymmetry": 0.05, "isotope": "17O", "quadrupole_coupling_size_MHz": 7.93, "highest_NQR_line_MHz": 2.38}, "O2": {"Vzz_1e21_V_per_m2": 12.9, "asymmetry": 0.07, "isotope": "17O", "quadrupole_coupling_size_MHz": 8.0, "highest_NQR_line_MHz": 2.4}}}, "structure": {"cell": {"a": 4.698, "b": 21.446, "c": 6.894}, "sites": [["C", "2a", 0, 0, 0.0509], ["C", "2a", 0, 0, 0.6486], ["C", "4c", 0.0798, 0.7876, 0.2723], ["C", "4c", -0.0022, 0.1861, 0.4492], ["C", "4c", 0.0502, 0.1945, 0.0988], ["C", "4c", 0.1599, 0.6239, 0.71], ["C", "4c", 0.1822, 0.9607, 0.749], ["C", "4c", 0.1875, 0.9604, 0.9523], ["C", "4c", 0.2383, 0.65, 0.887], ["C", "4c", 0.2123, 0.1412, 0.462], ["H", "2a", 0, 0, 0.2082], ["H", "2a", 0, 0, 0.4916], ["H", "4c", 0.1143, 0.7994, 0.5792], ["H", "4c", -0.0144, 0.2141, 0.961], ["H", "4c", 0.246, 0.7528, 0.2696], ["H", "4c", 0.2271, 0.621, 0.4002], ["H", "4c", 0.1771, 0.4301, 0.3316], ["B", "4c", 0.0999, 0.4186, 0.9395], ["O", "4c", 0.0775, 0.6242, 0.0322], ["O", "4c", 0.0511, 0.4193, 0.7404]], "relaxed_in": "r²SCAN+rVV10", "starting_structure": "a measured one from the Crystallography Open Database"}, "ground_state": {"method": "r²SCAN+rVV10", "program": "dft", "energy_above_hull_meV_per_atom": 252, "magnetic_order": "none"}, "notes_on_the_results": {"notes": ["By Löwdin's projections, B's p orbital along the axis of Vzz holds 0.50 electrons, and the two across it 0.64 each on average. These counts move charge from anions to cations, so they compare only between sites with like neighbours, and to about 0.03 electron. In our tests an imbalance of under 0.2 electron followed the gradient poorly.", "Where the asymmetry is near 1, Vzz's sign and axis say little.", "The remaining notes are on the crystal's structure and ground state.", "Its volume ends 7% smaller than in the measured structure from which it began. The calculation leaves out thermal and zero-point expansion."]}, "run_times": {"this_property": ["r²SCAN+rVV10 single point with electric field gradients (72 atoms, 60 k-points): 57 s on 16 vCPUs (Intel Xeon).", "r²SCAN+rVV10 single point (72 atoms, 60 k-points): 85 s on 16 vCPUs (Intel Xeon).", "Together these used 38 vCPU-minutes."]}}